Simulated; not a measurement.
{"formula": "Sc4Ru5Ga", "space_group": "P4/mmm", "property": "optical response and colour of a metal", "method": {"name": "r²SCAN", "program": "dft", "known_error": "In our tests on 21 metals, its reflectance near 633 nm missed the measured one by 4 percentage points in the median, but by 19 to 28 in copper, TiN and AuAl₂, and in an earlier test by 38 in VN."}, "notes": ["The spectrum is that of independent particles, without local fields or spin–orbit coupling. The free electrons' damping isn't calculated, but taken as 0.1 eV. The transitions between bands are smeared by 0.1 eV, and their lifetimes, which would smooth peaks and dips, are left out.", "A reflectance is a flat surface's at normal incidence, and the colour is that of its mirror reflection in daylight. They and ε are means over polarisations. The film is free-standing and has that mean ε, and the sunlight is AM1.5G. The sphere is far smaller than the wavelength, and a value for a range is a mean over photon energy. The dip is the lowest clear local minimum from 390 to 750 nm, and its place is only rough.", "The lowest plasmon is taken as the first energy at which ε₁ rises through zero with an ε₂ under 2, or under 5 if that zero is sharp. The strongest peak of energy loss can lie far higher. Over 8 eV ε₁ often grazes zero, so the plasmon can be many eV wide, and another zero could have counted. Its energy hasn't been tested against measurement."], "values": {"unscreened_plasma_energy_of_free_electrons_eV": 5.95, "least_unscreened_plasma_energy_over_polarisations_eV": 4.55, "polarisation_of_plasmon_and_onset": "across c", "lowest_plasmon_eV": 11.56, "interband_onset_eV": null, "reflectance_percent": {"450 nm": 43, "550 nm": 38, "633 nm": 39, "650 nm": 42}, "permittivity_at_633_nm": {"ε1": 1.7, "ε2": 8.5}, "dip_in_reflectance": {"wavelength_nm": 590, "reflectance_percent": 34}, "interband_ε2": {"0.5 eV": 70, "0.75 eV": 27, "1 eV": 11, "1.25 eV": 7.2, "1.5 eV": 8.0, "2 eV": 8.2, "3 eV": 13, "5 eV": 12}, "colour_CIELAB": {"L*": 68, "a*": -1, "b*": -5, "C*": 6}, "sunlight_absorbed_by_an_opaque_piece_percent": 40, "daylight_through_a_10_nm_film_percent": 38, "width_of_hyperbolic_range_eV": 0.0, "absorption_of_a_small_sphere_in_water_um2_per_um3": {"400 to 700 nm": 16, "700 to 1350 nm": 8.4}, "mean_interband_ε2_from_800_to_2500_nm": 19}, "structure": {"cell": {"a": 3.174, "c": 15.623}, "sites": [["Sc", "2g", 0, 0, 0.1026], ["Sc", "2g", 0, 0, 0.3079], ["Ru", "1c", 0.5, 0.5, 0], ["Ru", "2h", 0.5, 0.5, 0.2053], ["Ru", "2h", 0.5, 0.5, 0.4118], ["Ga", "1b", 0, 0, 0.5]], "relaxed_in": "r²SCAN", "starting_structure": "a calculated one from the Alexandria database"}, "ground_state": {"method": "r²SCAN", "program": "dft", "energy_above_hull_meV_per_atom": 31, "magnetic_order": "none"}, "notes_on_the_results": {"notes": ["The free electrons' plasma energy is 5.95 eV (6.5 across c and 4.6 along c). The plasmon is given for light polarised across c, where the crystal conducts best. That polarisation's ε₁ first rises through zero at 1.76 eV, but with an ε₂ of 9.5 that is too damped to count as a plasmon. The lowest zero that is sharp, or has little loss, is the plasmon at 11.56 eV.", "Up to 8 eV, the mean ε₂ of the transitions between bands has a local peak of 19 at 4.0 eV. For light polarised across c, the ε₂ of the transitions between bands is already over 1 at 0.3 eV, the lowest energy that is looked at, so no onset is given. A clear window, in which it stays under 1 just above the plasmon, is looked for only where the plasmon lies under 5 eV.", "At 633 nm, by axis, ε is 3.6 + 9.9i across c and −2.0 + 5.6i along c. Depending on the polarisation, it reflects 37% across c and 43% along c, a contrast of 6 points.", "Between 0.5 and 5 eV, a small sphere of it in water absorbs with its most prominent peak at 1.92 eV, where its cross-section for each volume is 22 μm² per μm³ and ε is −3.1 + 5.8i for the polarisation that absorbs most. By 5 eV that cross-section has risen further, to 43. The sphere's plasmon needs ε₁ near −3.5 and a small ε₂.", "From 1.76 eV to 2.02 eV, ε₁ is negative for one polarisation and positive for another. But to count as hyperbolic it has to be larger in size than ε₂ in both, and no such range is 0.05 eV wide. Within that stretch it comes nearest at 1.96 eV, where ε is 3.7 + 9.9i across c and −2.0 + 5.6i along c."]}, "run_times": {"this_property": ["r²SCAN single point with independent-particle optics (10 atoms, 392 k-points, 164 bands, k·p interpolation between the k-points): 2.3 min on 4 vCPUs (AMD EPYC)."]}}